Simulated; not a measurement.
{"formula": "SrFe4Ge6", "space_group": "I-42m", "property": "relaxed structure and formation energy", "method": {"name": "r²SCAN", "program": "dft", "known_error": "On magnetic metals in our tests, it missed measured formation enthalpies by 0.08 eV per atom and volumes by 2% on average. Its competing phases and elements may have used any of our builds. Put on one zero, their energies agreed within 0.13 meV per atom in nine of ten, but about one magnetic run in fifty ended in another state."}, "notes": ["A learned potential took the relaxation's first steps, and DFT finished it. No distortion of lower symmetry was looked for, except any that an order of spins or orbitals brings, so the crystal may be unstable against one.", "The hull is built from a list of measured and predicted phases of these elements, in the same method. Most of those were relaxed by a learned potential and then loosely by DFT, which in a few left the potential's cell as it was.", "In our tests the cohesive energies of 22 transition metals missed by 0.4 eV per atom on average, and a compound carries its elements' errors in proportion.", "The states at the Fermi level are averaged over about 0.1 eV.", "A label such as Ge1 counts that element's sites, in the structure's order.", "Our list of phases has no other structure of this formula, so none was compared.", "r²SCAN puts the magnetic metals Cr, Fe and Co too low in energy beside many of their compounds, so one that has been made can seem unstable, most of all where that element is among its competing phases. In our tests, the formation energies of CoSb, Co₂P, Zr₂Co, HfCo₂, FeGe, FeSi and Cr₃Si lay about 0.1 to 0.2 eV per atom above measured ones, but those of Pt's alloys with Cr or Fe (CrPt₃, FePt, FePt₃ and Fe₃Pt) lay about as far below.", "r²SCAN can give a metal moments that are too large, or that the real one lacks, and can choose the wrong order."], "caution": "Some of these results are doubtful; see the notes after them.", "structure": {"cell": {"a": 6.393, "c": 8.784}, "sites": [["Sr", "2a", 0, 0, 0], ["Fe", "8i", 0.1541, 0.1541, 0.4131], ["Ge", "4c", 0, 0.5, 0], ["Ge", "8i", 0.1901, 0.1901, 0.6996]], "relaxed_in": "r²SCAN", "before_relaxation": {"source": "a calculated one from the Alexandria database", "space_group": "I-42m", "cell": {"a": 6.354, "c": 8.745}, "sites": [["Sr", "2a", 0, 0, 0], ["Fe", "8i", 0.1553, 0.1553, 0.4126], ["Ge", "4c", 0, 0.5, 0], ["Ge", "8i", 0.188, 0.188, 0.7017]]}}, "values": {"formation_energy_eV_per_atom": -0.026, "energy_above_hull_meV_per_atom": 166, "cohesive_energy_eV_per_atom": 4.0, "band_gap_eV": 0.0, "states_at_fermi_level_per_eV_per_atom": 0.48, "unenhanced_sommerfeld_coefficient_mJ_per_K2_per_mol_of_atoms": 1.13, "density_g_per_cm3": 6.91, "volume_Å3_per_atom": 16.32, "magnetic_order": "antiferromagnetic", "kind_of_order_is_decided_in_this_method": true, "net_moment_μB_per_formula_unit": 0.0, "dimensions_of_bonding": 3, "is_polar": false, "nearest_neighbours_Å": {"Fe–Ge": 2.34, "Sr–Ge": 3.15}, "neighbours": {"Sr": "12 Ge (4 at 3.15, 4 at 3.20 and 4 at 3.31 Å) and 4 Fe at 3.22 Å", "Fe": "6 Ge (1 at 2.34, 2 at 2.42 and 3 at 2.54 Å), 3 Fe (2 at 2.49 and 1 at 2.79 Å) and 1 Sr at 3.22 Å", "Ge1": "4 Fe at 2.54 Å, 4 Ge at 2.91 Å and 2 Sr at 3.20 Å", "Ge2": "4 Fe (1 at 2.34, 2 at 2.42 and 1 at 2.54 Å), 2 Ge at 2.91 Å and 2 Sr at 3.15 and 3.31 Å"}, "lowest_mixture_of_other_formulas": [{"formula": "Fe3Ge", "space_group": "Pm-3m", "share_of_atoms": 0.485, "formation_energy_eV_per_atom": -0.075, "structure_is_from": "the Materials Project"}, {"formula": "SrGe2", "space_group": "P-3m1", "share_of_atoms": 0.273, "formation_energy_eV_per_atom": -0.572, "structure_is_from": "the Materials Project"}, {"formula": "Ge", "share_of_atoms": 0.242}], "energy_above_that_mixture_meV_per_atom": 166}, "notes_on_the_results": {"notes": ["The formation energy is relative to fcc Sr (ferromagnetic in r²SCAN, unlike the real metal; the moments lower that metal by about 8 meV per Sr atom), ferromagnetic bcc Fe and diamond Ge.", "In its magnetic order, a distortion strains the crystal by up to 0.4% and shifts atoms by up to 0.04 Å, which is averaged out in the structure that is given."]}, "run_times": {"relaxation_and_ground_state": ["The learned potential PET-OMat, first guess at the structure, which DFT may not use (11 atoms): 8 s on 4 vCPUs (Intel Xeon).", "r²SCAN single point, 8 runs (11 atoms): from 14 s (7×7×7 k-mesh, light settings) to 33 s (75 k-points, spin-polarised) on 4 vCPUs (AMD EPYC), summing to 3.5 min.", "r²SCAN single point, 16 runs (spin-polarised): from 12 s (22 atoms, 108 k-points, light settings) to 67 s (22 atoms, 256 k-points) on 16 vCPUs (AMD EPYC), summing to 6.8 min.", "r²SCAN relaxation, 7 runs (spin-polarised): from 18 s (11 atoms, 6×6×6 k-mesh, 6 steps) to 65 s (22 atoms, 108 k-points, 9 steps) on 16 vCPUs (AMD EPYC), summing to 5.3 min.", "r²SCAN single point (22 atoms, 192 k-points, spin-polarised, light settings): 12 min on 16 vCPUs (AMD EPYC).", "r²SCAN single point with band energies (22 atoms, 256 k-points, bands at 111 k-points, spin-polarised): 2.1 min on 16 vCPUs (AMD EPYC).", "Together these used 7.3 vCPU-hours."]}}